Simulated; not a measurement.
{"film": "amorphous In–Zn oxide (In:Zn = 5:1)", "defect": "one added O", "series": "Added O atoms in amorphous In–Zn oxide (In:Zn = 5:1), from site to site", "method": "Plane-wave PAW DFT in our DFT code, at the one k-point (¼, ¼, ¼) and at the film's own fixed lattice. r²SCAN found the structures, with the middle of a smooth cutoff at 330 eV in the searches and then at 540 eV. HSE06, DD-PBE0 and HISS are single points at those structures, at 510 eV. DD-PBE0 has 1/ε∞ = 0.244 of exact exchange, by the film's calculated ε∞, and HISS is a double range-separated hybrid. An even number of electrons was relaxed without spin, and then tested for a lower magnetic state in r²SCAN, but in the hybrids only at a peroxide's saddles with a narrow gap. \"HSE06, relaxed\" is no single point, but has each structure converged again in HSE06. At each charge DFT relaxed starting structures about the site. Where a first round of those gave a form of the wanted sort, with an even number of electrons, a learned potential proposed more. The lowest form of that sort was taken, which needn't be the lowest in the cell. Where hops were searched, it then settled, step by step, into any lower minimum that it reaches with its charge kept, either over less than 0.2 eV or, if that minimum is no hop away, by a way no higher than its lowest hop. The film wasn't annealed about it. At −2 the added O is an oxide ion like the rest, and is taken to be the one that is left over when all O are matched to the perfect film's sites by the least movement. At 0 two O are bonded, as a peroxide. The first starts lay within about 3.5 Å of the chosen O, and were followed wherever they relaxed to. The charge −1, which has one hole within 4.2 Å of the added O, was searched from their forms. A single hole counts as trapped if two atoms have at least 0.45 of its spin in r²SCAN, by Hirshfeld's moments. r²SCAN tends to spread a hole, and to distort the film too little about it. It may find none where a hybrid would, and the hybrids' single points may bind one too weakly. That, or a missed form, would make the correlation energy U too low. So a hole was also relaxed in HSE06 directly, with the metals pushed back from one O near the defect, and the spin set there. It began from r²SCAN's lowest minimum, or from the form with no hole, and r²SCAN's starts may include its result. In \"HSE06, relaxed\", levels and comparisons between sites take the lower of the two forms, unless that hole went over 4.2 Å away. Where it's over 0.1 eV the lower, those comparisons leave out the other methods' values that involve this charge, as a film's means always do. They leave out those values in every method where HSE06's hole didn't stay at the defect, and r²SCAN's lies over 0.2 eV above one that spread or went elsewhere. A formation energy has the Fermi level at the same method's conduction edge, counts O from ½O₂ at rest, and has Kumagai and Oba's correction for a charge's images. A level (q/q′) is the Fermi level at which those charges' lowest forms tie. Unless they say otherwise, levels are counted from the same method's conduction edge in the perfect cell, with its atoms at rest, so a positive one is in the band. The valence edge is that cell's highest filled level, and a level under it means that the holes would rather be in the band. Two charges' forms may lie at different places, and what is calculated from both then includes the energy of that move. The edges are from a 2×2×2 mesh through Γ. Electrons that spread over more than a quarter of the atoms are the band's, and give no value. Atoms' charges and spins, lengths and harmonic wavenumbers are r²SCAN's, the last with all but the defect's own atoms held. A free energy adds the ideal gases, those atoms' modes and an O₂'s spin states, less the chosen O's three modes for each O of the film that those atoms include or replace, and no other change in the film's vibrations or edges. To see whether the glass itself had relaxed, each of r²SCAN's forms was undone and relaxed, which can miss a gain. A form one hop away wasn't, and may include one. It's the end of a hop that was recorded, and others may end lower. In, Ga and Zn count as bonded to O, F or N within 2.65, 2.35 and 2.5 Å, and to Cl within 0.35 more. Two anions are bonded within 2.1 Å, or 2.3 with Cl. A metal's count of O leaves out an added O₂. Its bond to O is broken or made if it passes that length by 0.15 Å on both sides. Coordinates are in Å from the middle of the defect's anions, or from the O that has most of a lone hole, as are a form's distances to the chosen site and to other forms. The film's change leaves out any atom that is added or taken out, with its bonds.", "film's_making": "The film is modelled by 7 cubic, periodic and stoichiometric cells of 174 atoms, with no surface and no hydrogen of their own. A learned potential cooled each from a melt, at 30 K/ps from 1,900 to 700 K, at no pressure. Most compositions were cooled more slowly, but those like this one then tend to crystallise. 1 more of this film's cells was dropped for beginning to crystallise. r²SCAN relaxed the cells to zero pressure, though a cube keeps a shear stress of about 1 GPa, and aged them: it put a vacancy (neutral, and +2) or a proton at each O, or a hydride beside each metal atom, relaxed, undid that and relaxed again, and kept any form that was over 0.04 eV lower with no O–O or metal–metal bond. A wider search can still find lower ones. A sputtered or ALD film isn't made so, and its structure may differ.", "known_errors": "At 30 sites of ten such defects in three compositions, r²SCAN's search was repeated with up to twice the starts and other random shakes. Of their 55 forms, 51 kept their energy within 0.05 eV. The other four differed by 0.3 to 0.5 eV (20 to 35% of r²SCAN's mean gap), two each way, so a search can miss a lower form. In cells four times as large, relaxed again in r²SCAN at the lower cutoff and with no new search, 55 formation energies moved by 0.13 eV, and 39 levels by 0.12 (root mean squares; both about 9% of that gap). Those of charged added O, of two holes and of two trapped electrons moved by up to 0.5. At the same structures, 16 r²SCAN levels differed in VASP by 0.04 eV, and 47 formation energies by 0.08 (root mean squares; 3 and 6% of that gap). From each method's conduction edge, 27 two-electron levels of added O, and of N, F or Cl in an O's place, lay on average 0.60 eV higher in r²SCAN than in the RPA with G₀W₀'s edge, and 0.42 higher in HSE06 (20 and 14% of G₀W₀'s gap). DD-PBE0's and HISS's differed from the RPA's by 2 and 4% of it (root mean squares).", "lab_check": "No energy or level of this defect in an amorphous film was compared with a measurement, so those and their trends with composition are unchecked. We found no sound measured energy of a peroxide of In, Ga or Zn. In crystals, the enthalpies of making Li₂O₂, SrO₂ and BaO₂ from their metals' oxides and O₂ were compared with measured ones, at 298 K and with r²SCAN's harmonic modes. HSE06's were too high by 0.29 eV for each added O (a root mean square; 49% of their size), which misses our bar of 0.2 eV, DD-PBE0's by 49%, HISS's by 41% and r²SCAN's by 27%. HSE06's changes between metals were off by 17% of the measured changes, within our bar of 50%. HSE06's gap of amorphous InGaZnO₄ is 21% under measured ones, and DD-PBE0's and HISS's are 8 to 9% over.", "cell": {"atoms": "In60 Zn12 O102", "side_Å": 13.3, "film's_density_g/cm³": 6.63}, "site": "cell 1, site 151, an O that was chosen at random, apart from its cell's others", "cell's_gap_eV": {"r²SCAN": 0.87, "HSE06": 1.89, "DD-PBE0": 2.52, "HISS": 2.82, "HSE06, relaxed": 1.94}, "calculated_static_permittivity_in_the_correction": 15.4, "charges": [{"charge": "0", "starting_structures": "48", "it_is": "a peroxide ion", "bonds": ["O–O at 1.490 Å"], "its_anions": [{"atom": "O", "its_metals_(and_how_many_O_each_has)": "In at 2.24 Å (6 O), In at 2.26 Å (6 O), In at 2.48 Å (7 O)", "Bader_charge_e": -0.71}, {"atom": "O", "its_metals_(and_how_many_O_each_has)": "Zn at 1.99 Å (4 O), In at 2.16 Å (6 O), In at 2.47 Å (7 O)", "Bader_charge_e": -0.72}], "from_the_chosen_site_Å": 0.15, "film's_change": {"furthest_move": "O by 0.75 Å", "move_over_0.5_Å": "2 O and 1 In", "bonds_broken": "2 In–O and 1 Zn–O", "bonds_made": "2 In–O"}, "atoms_within_3.5_Å_xyz": "O -0.59 0.22 0.40; O 0.59 -0.22 -0.40; Zn 0.11 -2.15 -0.32; In 1.32 0.00 1.96; In 0.69 0.71 -2.34; In -0.76 2.48 0.35; In -2.58 -0.46 -0.38; O 1.18 2.10 1.23; O 0.73 -2.10 1.67; O -1.60 0.08 -2.30; O -0.23 2.59 -1.71; O -1.69 -2.52 -1.00; O -0.44 -0.12 3.20; O -2.77 1.76 -0.37; O 3.20 0.27 0.94; Zn 2.76 1.91 0.01", "its_own_atoms'_wavenumbers_cm⁻¹": [882, 485, 407, 327, 300, 232], "formation_energy_eV": {"r²SCAN": 0.52, "HSE06": 0.66, "DD-PBE0": 0.65, "HISS": 0.49, "HSE06, relaxed": 0.66}, "to_add_for_a_free_energy_eV": {"against": "0.2 bar of O₂"}}, {"charge": "−1", "starting_structures": "9, of which 5 trapped their charge on other atoms and 1 spread the hole over many atoms", "its_anions": [{"atom": "O", "its_metals_(and_how_many_O_each_has)": "Zn at 2.02 Å (5 O), Zn at 2.02 Å (5 O), In at 2.13 Å (5 O), In at 2.63 Å (5 O)", "Bader_charge_e": -1.09, "spin": 0.35}], "atoms_with_at_least_0.1_of_the_hole's_spin": [{"atom": "O", "its_metals_(and_how_many_O_each_has)": "Zn at 2.02 Å (5 O), Zn at 2.02 Å (5 O), In at 2.13 Å (5 O), In at 2.63 Å (5 O)", "Bader_charge_e": -1.09, "spin": 0.35, "is_the_defect's_own_atom": true}, {"atom": "O", "its_metals_(and_how_many_O_each_has)": "Zn at 1.95 Å (5 O), In at 2.05 Å (5 O), In at 2.08 Å (6 O)", "Bader_charge_e": -1.21, "spin": 0.17, "from_the_first_Å": 2.66, "is_the_defect's_own_atom": false}, {"atom": "O", "its_metals_(and_how_many_O_each_has)": "Zn at 2.02 Å (5 O), In at 2.18 Å (5 O), In at 2.21 Å (5 O), In at 2.25 Å (6 O)", "Bader_charge_e": -1.24, "spin": 0.12, "from_the_first_Å": 2.73, "is_the_defect's_own_atom": false}], "from_the_chosen_site_Å": 5.22, "film's_change": {"furthest_move": "Zn by 0.53 Å", "move_over_0.5_Å": "1 Zn", "bonds_made": "1 Zn–O"}, "atoms_within_3.5_Å_xyz": "O 0.00 0.00 0.00; Zn 0.68 1.83 -0.51; Zn -1.96 0.31 -0.40; In 1.67 -0.65 1.15; In -0.51 -2.49 -0.68; O -1.32 2.08 -0.97; O -2.15 -1.56 0.11; O 2.41 1.23 0.35; O 1.08 -0.94 -2.46; O 1.30 -2.60 0.26; O -2.19 0.00 -2.49", "formation_energy_eV": {"r²SCAN": 0.13, "HSE06": 0.66, "DD-PBE0": 0.38, "HISS": 0.3, "HSE06, relaxed": 0.47}, "of_which_the_images'_correction_in_r²SCAN_eV": 0.09, "the_hole_as_it_relaxed_in_HSE06_directly,_with_that_method's_lengths_and_spins": {"its_anions": [{"atom": "O", "its_metals_(and_how_many_O_each_has)": "Zn at 2.14 Å (5 O), Zn at 2.16 Å (5 O), In at 2.22 Å (5 O)", "spin": 0.87}], "atoms_with_at_least_0.1_of_the_hole's_spin": [{"atom": "O", "its_metals_(and_how_many_O_each_has)": "Zn at 2.14 Å (5 O), Zn at 2.16 Å (5 O), In at 2.22 Å (5 O)", "spin": 0.87, "is_the_defect's_own_atom": true}], "from_the_chosen_site_Å": 5.18, "from_the_other_charges'_forms_Å": {"0": 5.1, "−2": 0.2}, "film's_change": {"furthest_move": "Zn by 0.85 Å", "move_over_0.5_Å": "2 Zn and 1 O", "bonds_broken": "1 In–O and 1 Zn–O", "bonds_made": "2 Zn–O"}, "formation_energy_eV": {"HSE06, relaxed": 0.57}}}, {"charge": "−2", "starting_structures": "39", "it_is": "an oxide ion", "its_anions": [{"atom": "O", "its_metals_(and_how_many_O_each_has)": "Zn at 2.00 Å (5 O), In at 2.13 Å (5 O), Zn at 2.18 Å (5 O), In at 2.28 Å (5 O)", "Bader_charge_e": -1.29}], "from_the_chosen_site_Å": 5.03, "film's_change": {"furthest_move": "O by 0.91 Å", "move_over_0.5_Å": "1 O and 2 Zn", "bonds_broken": "1 Zn–O", "bonds_made": "2 Zn–O"}, "atoms_within_3.5_Å_xyz": "O 0.00 0.00 0.00; Zn -1.89 0.47 -0.48; In 1.78 -0.43 1.10; Zn 0.76 1.96 -0.56; In -0.40 -2.16 -0.63; O -1.24 2.28 -1.03; O 1.47 -2.42 0.22; O -2.35 -1.60 -0.17; O 1.25 -0.72 -2.51; O 2.56 1.42 0.29; O -2.06 0.19 -2.57", "its_own_atoms'_wavenumbers_cm⁻¹": [534, 339, 257], "highest_filled_Kohn–Sham_level,_where_it's_over_the_valence_edge_and_lies_at_the_defect,_from_the_conduction_edge_eV": {"HISS": -2.41}, "formation_energy_eV": {"r²SCAN": -0.41, "HSE06": -0.46, "DD-PBE0": -1.02, "HISS": -1.37, "HSE06, relaxed": -0.54}, "of_which_the_images'_correction_in_r²SCAN_eV": 0.34, "to_add_for_a_free_energy_eV": {"against": "0.2 bar of O₂", "100 °C": 0.37}}], "between_the_charges'_forms_in_r²SCAN_Å": {"0 and −1": 5.1, "0 and −2": 5.0, "−1 and −2": 0.3}, "levels_from_the_conduction_edge_eV": {"(0/−2)": {"r²SCAN": -0.47, "HSE06": -0.56, "DD-PBE0": -0.84, "HISS": -0.93, "HSE06, relaxed": -0.6}, "(0/−1)": {"r²SCAN": -0.39, "HSE06": 0.0, "DD-PBE0": -0.27, "HISS": -0.19, "HSE06, relaxed": -0.2}, "(−1/−2)": {"r²SCAN": -0.55, "HSE06": -1.12, "DD-PBE0": -1.4, "HISS": -1.67, "HSE06, relaxed": -1.0}}, "those_levels_over_the_valence_edge_eV": {"(0/−2)": {"r²SCAN": 0.4, "HSE06": 1.33, "DD-PBE0": 1.68, "HISS": 1.89, "HSE06, relaxed": 1.34}, "(0/−1)": {"r²SCAN": 0.48, "HSE06": 1.89, "DD-PBE0": 2.25, "HISS": 2.63, "HSE06, relaxed": 1.75}, "(−1/−2)": {"r²SCAN": 0.32, "HSE06": 0.77, "DD-PBE0": 1.12, "HISS": 1.15, "HSE06, relaxed": 0.94}}, "correlation_energy_U,_the_second_electron's_level_less_the_first's_eV": {"r²SCAN": -0.16, "HSE06": -1.12, "DD-PBE0": -1.13, "HISS": -1.48, "HSE06, relaxed": -0.81}, "stablest_of_these_charges_at_the_conduction_edge,_before_any_hop": {"r²SCAN": "−2", "HSE06": "−2", "DD-PBE0": "−2", "HISS": "−2", "HSE06, relaxed": "−2"}, "those_methods_agree_on_it": true, "notes": ["At charge −1, r²SCAN's search also reached a form that is 0.12 eV lower, but isn't counted, as it traps its charge on other atoms."], "note_on_the_runs": "A run of rough relaxations has up to four, with the time of all and the steps of the longest.", "run_times": ["rough r²SCAN relaxations of a search, in our DFT code, 36 runs (174 to 175 atoms): 73 to 1,979 s each on 4 vCPUs (AMD EPYC, Intel Xeon).", "relaxations with a learned potential, and not DFT, 2 runs (175 atoms): 8 to 9 s each on one shared H100.", "r²SCAN relaxation and single point, in our DFT code, 6 runs (174 to 175 atoms): 220 to 700 s each on 8 vCPUs (AMD EPYC, Intel Xeon).", "single points in HSE06, DD-PBE0, HISS, with the search for lower states, in our DFT code, 2 runs (175 atoms): 48 to 58 s each on one H100.", "HSE06 relaxation and single point, in our DFT code, 3 runs (175 atoms): 21 to 73 s each on one H100.", "r²SCAN force constants by finite differences, in our DFT code, 3 runs (174 to 175 atoms): 276 to 467 s each on 8 vCPUs (AMD EPYC, Intel Xeon).", "single points in HSE06, DD-PBE0, HISS, with the search for lower states, in our DFT code (175 atoms): 5,354 s on 16 vCPUs (AMD EPYC).", "HSE06 relaxation and single point, in our DFT code (175 atoms): 2,784 s on 16 vCPUs (AMD EPYC).", "the molecule O₂ in each method, in our DFT code (2 atoms): 76 s on one H200.", "rough r²SCAN relaxations of a search, in our DFT code (174 atoms): 17 s on one H200.", "r²SCAN relaxation and single point, in our DFT code (174 atoms): 19 s on one H200.", "single points in HSE06, DD-PBE0, HISS, with the search for lower states, in our DFT code (174 atoms): 64 s on one H200.", "HSE06 relaxation and single point, in our DFT code (174 atoms): 21 s on one H200.", "single points in r²SCAN, HSE06, DD-PBE0, HISS, with the search for lower states, in our DFT code (174 atoms): 143 s on one H200.", "single points in HSE06, with the search for lower states, in our DFT code (174 atoms): 45 s on one H200."]}